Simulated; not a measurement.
{"formula": "Hf3Fe2In3", "space_group": "P-62m", "property": "magnetic ground state among collinear orders", "method": {"name": "r²SCAN", "program": "dft", "known_error": "On metals of V to Ni other than oxides and halides in our tests, it told rightly whether a magnet has a net moment or is an antiferromagnet in 82 of 96, made strong magnets' net moments 14% too large on average, and gave moments to 13 of 22 that have no magnetic order. Its competing phases and elements may have used any of our builds. Put on one zero, their energies agreed within 0.13 meV per atom in nine of ten, but about one magnetic run in fifty ended in another state."}, "notes": ["The moments are spins alone, and a site's is that within a sphere whose radius is about 0.4 of its atom's shortest bond.", "The values with spin–orbit coupling rest on a further run, with no atom moved and the spins started along c. All the others leave it out.", "The polarisation is averaged over about 0.1 eV.", "Moments that are too large can reverse the polarisation's sign, as they do in iron.", "r²SCAN puts the magnetic metals Cr, Fe and Co too low in energy beside many of their compounds, so one that has been made can seem unstable, most of all where that element is among its competing phases.", "In our tests r²SCAN made most magnetic metals' net moments too large, a few by over half. A weak moment can be several times too large, and even a large one may not be real."], "caution": "Some of these results are doubtful; see the notes after them.", "values": {"magnetic_order": "ferromagnetic", "kind_of_order_is_decided_in_this_method": true, "net_moment_μB_per_formula_unit": 2.49, "magnetisation_T": 0.19, "site_moments_μB": {"Hf": -0.29, "Fe": 2.08}, "spin_polarisation_at_fermi_level_percent": 1, "with_spin_orbit": {"sizes_of_spin_moments_μB": {"Hf": 0.28, "Fe": 2.09}, "net_spin_moment_μB_per_formula_unit": 2.6}, "without_it_on_the_same_k_points": {"sizes_of_spin_moments_μB": {"Hf": 0.29, "Fe": 2.1}, "net_spin_moment_μB_per_formula_unit": 2.58}, "list_of_orders": [{"order": "parallel spins", "energy_meV_per_magnetic_atom": 0}, {"order": "spins opposed in none of the Fe–Fe pairs at 3.32 Å and 1/3 at 4.19 Å", "energy_meV_per_magnetic_atom": 13.6}, {"order": "spins opposed in none of the Fe–Fe pairs at 3.32 Å and 2/3 at 4.19 Å", "energy_meV_per_magnetic_atom": 25}, {"order": "spins opposed in all of the Fe–Fe pairs at 3.32 Å and all at 4.19 Å", "energy_meV_per_magnetic_atom": 37}]}, "structure": {"cell": {"a": 7.265, "c": 3.322}, "sites": [["Hf", "3f", 0.4231, 0, 0], ["Fe", "2d", "1/3", "2/3", 0.5], ["In", "3g", 0.7641, 0, 0.5]], "relaxed_in": "r²SCAN", "starting_structure": "a calculated one from the Alexandria database"}, "ground_state": {"method": "r²SCAN", "program": "dft", "energy_above_hull_meV_per_atom": 83}, "notes_on_the_results": {"notes": ["By their coarse meshes of k-points, the list's energies can be several meV off.", "The opposed moments on Hf are too small to count in the order's name, and over 0.5 μB they would make it ferrimagnetic.", "This is the lowest state found from 16 collinear starts. The list's distances and energies, per Fe, are from rougher runs with fewer k-points, on the structure relaxed from parallel spins. With the two compared states relaxed and with the full k-points, the best other state lies 8.6 meV per Fe higher. The list leaves out further states, from +47 up."]}}